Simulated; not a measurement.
{"formula": "YAl3", "space_group": "P6_3/mmc", "property": "the formation energy and the cohesive energy", "method": {"name": "the RPA on formation and cohesion, starting from the crystal as relaxed in r²SCAN", "program": "VASP 6.6.1", "as_run": ["VASP calculated the energy by the RPA, with exact exchange, on r²SCAN's orbitals, for the structure that r²SCAN relaxed, and moved no atom."], "by_quantity": ["formation energy, cohesive energy: RPA"], "in_general": "Exact exchange plus correlation in the random-phase approximation (RPA), on r²SCAN's orbitals, for the relaxed crystal, its elements and most free atoms, without vibrations. It takes metals and magnets. In our tests it missed 41 measured formation enthalpies by 0.05 eV per atom on average, and r²SCAN by 0.07. Twelve light insulators' cohesive energies were 0.1 to 0.4 eV per atom below the measurements in Goldzak et al. (2022). VASP gives the exchange and correlation energies. In a second check, our DFT code repeats them for the crystal and most elements, but no free atom. Our own scripts combine and extrapolate runs with several cutoffs, k-meshes, boxes and frozen cores.", "caveats": ["The error is judged from the changes with the k-mesh and from tests against a second program. The cohesive energy's error also has an allowance for the free atoms, which is largest, and partly a guess, for an open d shell. Both errors leave out the RPA's own error.", "The RPA's orbitals, r²SCAN's and not PBEsol's, were chosen here partly because they matched measured energies and volumes slightly better, in tests that may have included this crystal."]}, "notes": ["VASP calculated the energy by the RPA, with exact exchange, on r²SCAN's orbitals, for the structure that r²SCAN relaxed, and moved no atom.", "The exact exchange has a correction for the frozen outer core of Al, from separate runs with and without those shells in the valence.", "The error is judged from the changes with the k-mesh and from tests against a second program. The cohesive energy's error also has an allowance for the free atoms, which is largest, and partly a guess, for an open d shell. Both errors leave out the RPA's own error. Between two forms of one formula the elements cancel, which usually leaves an error of 0.01 to 0.025 eV per atom. The calculations went as far as 54 k-points for YAl₃, with reduced cutoffs on the finest mesh."], "values": {"formation_energy_by_the_RPA_in_eV_per_atom": -0.48, "cohesive_energy_by_the_RPA_in_eV_per_atom": 3.97}, "structure": {"cell": {"a": 6.287, "c": 4.589}, "sites": [["Y", "2c", "1/3", "2/3", 0.25], ["Al", "6h", 0.8553, 0.7106, 0.25]], "relaxed_in": "r²SCAN", "starting_structure": "a calculated one from the Materials Project"}, "notes_on_the_results": {"notes": ["Formation energy by the RPA: −0.48 ± 0.03 eV per atom, from hcp Y (space group P6_3/mmc) and fcc Al (space group Fm-3m), whose energies were found beforehand. Solid Y and Al are as r²SCAN+rVV10 relaxed them.", "r²SCAN itself gives a formation energy of −0.468 eV per atom. From the RPA's forms of the elements, without the false moments that it gives metallic Y, it would give about −0.48.", "Cohesive energy by the RPA: 3.97 ± 0.08 eV per atom, from free atoms, without zero-point motion. For comparison, it gives 4.3 ± 0.3 for hcp Y and 3.22 for fcc Al, in eV per atom.", "r²SCAN itself gives a cohesive energy of 4.19 eV per atom. On the same structure as the RPA, exact exchange alone gives 2.1 eV per atom."], "on_the_method": {"uncertainty_of_the_calculation": {"formation energy": "0.03 eV per atom", "cohesive energy": "0.08 eV per atom"}}}, "run_times": {"this_calculation": ["Choice of k-meshes: 1 s on 4 vCPUs (AMD EPYC).", "VASP, r²SCAN ground state (8 atoms, 12×12×12 k-mesh): 4.3 min on 16 vCPUs (Intel Xeon).", "VASP, RPA@r²SCAN total energy with its ground state (8 atoms, 2×2×2 k-mesh, 460 eV cutoff, all bands, 307 eV response cutoff): 18 min on 32 vCPUs (Intel Xeon).", "VASP, EXX@r²SCAN energy with its ground state, 2 runs (8 atoms, 12 k-points): 34 s to 1.8 min each on 16 vCPUs.", "VASP, RPA@r²SCAN total energy at reduced cutoffs with its ground state, 2 runs (8 atoms, 380 eV cutoff, bands to 192 eV, 131 eV response cutoff): 2.1 min (2×2×2 k-mesh) and 5.9 min (24 k-points) on 16 vCPUs.", "VASP, RPA@r²SCAN total energy at reduced cutoffs with its ground state (8 atoms, 54 k-points, 380 eV cutoff, bands to 192 eV, 131 eV response cutoff): 16 min on 32 vCPUs (AMD EPYC).", "Together these used 22 vCPU-hours."]}}